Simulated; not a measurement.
{"formula": "C9H7BrCl3N3", "space_group": "P2_1", "property": "spin–orbit splittings at the band edges", "method": {"name": "r²SCAN with spin–orbit coupling", "program": "dft", "known_error": "In our tests on 11 semiconductors with no atom heavier than tellurium, r²SCAN's split-off energies were typically 5% under the measured ones (in Carrier and Wei, arXiv:cond-mat/0403409), while its gaps are usually too narrow, and its spin splittings have had only one test against measurement (Sakano et al., arXiv:1205.3005)."}, "notes": ["The bands, and so the gap, were made self-consistent with spin–orbit coupling, with no atom moved.", "Coordinates of k are in the reciprocal axes of the conventional cell.", "The remaining notes are on the crystal's structure and ground state.", "In a crystal of molecules, the gap in r²SCAN+rVV10 was typically 35 to 45% narrower than by G₀W₀ in our tests."], "values": {"r²SCAN_gap_without_the_coupling_eV": 2.35, "r²SCAN_gap_with_the_coupling_eV": 2.35, "valence_top_at": "zone-boundary point k = (0, 0, 0.5)", "conduction_bottom_at": "Γ", "valence_spin_splitting_meV": 0, "valence_spin_splitting_coefficient_α_eV_Å": "under 0.05", "conduction_spin_splitting_meV": 0, "conduction_spin_splitting_coefficient_α_eV_Å": "under 0.05"}, "structure": {"cell": {"a": 9.46, "b": 6.7, "c": 9.674, "beta": 110.42}, "sites": [["C", "2a", -0.0066, 0.0025, 0.2613], ["C", "2a", 0.0083, 0.003, 0.4094], ["C", "2a", 0.0419, 0.5041, 0.3783], ["C", "2a", 0.1147, 0.0037, 0.7045], ["C", "2a", 0.1391, 0.0007, 0.2566], ["C", "2a", 0.1558, 0.5041, 0.3038], ["C", "2a", 0.1837, 0, 0.1244], ["C", "2a", 0.2187, 0.0028, 0.6355], ["C", "2a", 0.3872, 0.0037, 0.7145], ["H", "2a", 0.1036, 0.5141, 0.1842], ["H", "2a", 0.2238, 0.3685, 0.3322], ["H", "2a", 0.1488, 0.1386, 0.0618], ["H", "2a", 0.1531, 0.0046, 0.8233], ["H", "2a", 0.1303, 0.8757, 0.0516], ["H", "2a", 0.2339, 0.6283, 0.3441], ["H", "2a", 0.3054, -0.0145, 0.1559], ["N", "2a", 0.0933, 0.5042, 0.5241], ["N", "2a", 0.1646, 0.0019, 0.4851], ["N", "2a", 0.2441, 0.0004, 0.393], ["Br", "2a", 0.1903, 0.5038, 0.895], ["Cl", "2a", 0.4336, 0.0074, 0.9093], ["Cl", "2a", 0.4664, 0.221, 0.6636], ["Cl", "2a", 0.4678, 0.7843, 0.6681]], "relaxed_in": "r²SCAN+rVV10", "starting_structure": "a measured one from the Crystallography Open Database"}, "ground_state": {"method": "r²SCAN+rVV10", "program": "dft", "energy_above_hull_meV_per_atom": 326, "magnetic_order": "none"}, "notes_on_the_results": {"notes": ["Without the coupling, neither edge is a threefold level that lies clear of the other bands, so no split-off energy is given.", "Spins at the valence edge: the band's two branches lie within 1 meV of each other. Near the zone-boundary point k = (0, 0, 0.5) they have no splitting that is linear in k, or one with a coefficient under 0.05 eV Å.", "Spins at the conduction edge: the band's two branches lie within 1 meV of each other. Near Γ they have no splitting that is linear in k, or one with a coefficient under 0.05 eV Å.", "The remaining notes are on the crystal's structure and ground state.", "Its volume ends 6% smaller than in the measured structure from which it began. The calculation leaves out thermal and zero-point expansion."]}, "run_times": {"this_property": ["r²SCAN single point, 2 runs (46 atoms): 7 s (24 k-points) and 19 s (72 k-points) on 16 vCPUs (AMD EPYC).", "r²SCAN single point with band energies, 2 runs (46 atoms, 24 k-points): 17 s (bands at 21 k-points) and 31 s (bands at 69 k-points) on 16 vCPUs (AMD EPYC).", "r²SCAN+SOC single point with band energies (46 atoms, 24 k-points, with a search for the band edges over many further k-points): 2.2 min on 16 vCPUs (AMD EPYC).", "Together these used 55 vCPU-minutes."]}}